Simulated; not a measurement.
{"formula": "Ta4Nb3Re", "space_group": "P4/mmm", "property": "electric field gradients and quadrupole couplings", "method": {"name": "r²SCAN", "program": "dft", "known_error": "In our tests on 74 crystals, 83 quadrupole couplings of various elements lay typically 10% from the measured ones, and within 25% four times in five, though small ones can be far off."}, "notes": ["The gradients are for atoms at rest. Vzz is the tensor's principal value of largest size. A coupling is the size of eQVzz/h, for the isotope's tabulated quadrupole moment Q (Stone, IAEA, INDC(NDS)-0833, 2021). A site's number counts its element's sites in the structure's order. The gradients are calculated with harder PAW data than usual, which can change the gradients at elements other than Re by about a tenth.", "Spin–orbit coupling is left out, which can move the gradients at and beside Ta and Re. In our tests it moved some heavy elements' by next to nothing, and Bi's in Bi₂Se₃ by over half."], "caution": "Some of these results are doubtful; see the notes after them.", "structure": {"cell": {"a": 3.25, "c": 13.261}, "sites": [["Ta", "2g", 0, 0, 0.1277], ["Ta", "2g", 0, 0, 0.3823], ["Nb", "1c", 0.5, 0.5, 0], ["Nb", "2h", 0.5, 0.5, 0.2524], ["Re", "1d", 0.5, 0.5, 0.5]], "relaxed_in": "r²SCAN", "starting_structure": "a calculated one from the Alexandria database"}, "values": {"sites": {"Ta1": {"Vzz_1e21_V_per_m2": 5.35, "asymmetry": 0.0, "isotope": "181Ta", "quadrupole_coupling_size_MHz": 410, "highest_NQR_line_MHz": 87.9}, "Ta2": {"Vzz_1e21_V_per_m2": -1.12, "asymmetry": 0.0, "isotope": "181Ta", "quadrupole_coupling_size_MHz": 85.9, "highest_NQR_line_MHz": 18.4}, "Nb1": {"Vzz_1e21_V_per_m2": null}, "Nb2": {"Vzz_1e21_V_per_m2": 1.52, "asymmetry": 0.0, "isotope": "93Nb", "quadrupole_coupling_size_MHz": 11.8, "highest_NQR_line_MHz": 1.97}, "Re": {"Vzz_1e21_V_per_m2": -12.6, "asymmetry": 0.0, "Vzz_axis": "along c", "isotope": "187Re", "quadrupole_coupling_size_MHz": 590, "highest_NQR_line_MHz": 177}}}, "ground_state": {"method": "r²SCAN", "program": "dft", "energy_above_hull_meV_per_atom": 24, "magnetic_order": "none"}, "notes_on_the_results": {"notes": ["In 10²¹ V/m², Vzz comes out as −0.15 (asymmetry 0.00) at Nb1. That isn't given as a value, since it changes much with the k-points.", "By Löwdin's projections, Re's d orbitals hold 6.03 electrons, and dxy + dx²−y² − (dxz + dyz)/2 − dz² is −0.07, with z along the axis of Vzz. These counts move charge from anions to cations, so they compare only between sites with like neighbours, and to about 0.03 electron. A positive imbalance makes Vzz more positive, but uneven p orbitals, which aren't counted, often outweigh it.", "At Ta1, Ta2 and Nb2, a coarser mesh of k-points may change the gradient by up to a quarter, or by 0.04 × 10²¹ V/m² where it is small."]}, "run_times": {"this_property": ["r²SCAN single point with electric field gradients (8 atoms, 2,888 k-points, 800 eV cutoff): 71 s on 16 vCPUs (Intel Xeon).", "r²SCAN single point with electric field gradients (8 atoms, 1,350 k-points, 800 eV cutoff): 2.8 min on 4 vCPUs (Intel Xeon).", "r²SCAN single point (8 atoms, 676 k-points): 30 s on 4 vCPUs (Intel Xeon).", "Together these used 32 vCPU-minutes."]}}